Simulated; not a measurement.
{"formula": "Rb3Cd2Br3Cl4", "space_group": "Immm", "property": "refractive index and optical absorption", "method": {"name": "r²SCAN+rVV10 by independent particles, moved to HSE06's gap, without excitons, local fields, phonons or spin–orbit coupling", "program": "dft", "known_error": "In our tests on 54 crystals with direct gaps over 1.2 eV, it missed the refractive index measured below the gap by 3% on average, while Abbe numbers were about a quarter too high, and absorption near the edge was often only half the measured."}, "notes": ["The onsets share the error of HSE06's gap. In our tests on 31 oxides and halides of Zn, Cd, Ga, In, Ge, Sn or Sb, HSE06's gap was nearly always narrower than the measured one, by 0.55 eV on average.", "The remaining notes are on the crystal's structure and ground state.", "The gap of a halide in r²SCAN+rVV10 is typically 25 to 35% too narrow, by our tests."], "structure": {"cell": {"a": 5.195, "b": 5.431, "c": 26.926}, "sites": [["Rb", "2a", 0, 0, 0], ["Rb", "4i", 0, 0, 0.1821], ["Cd", "4i", 0, 0, 0.396], ["Br", "2c", 0.5, 0.5, 0], ["Br", "4j", 0.5, 0, 0.0958], ["Cl", "4i", 0, 0, 0.3011], ["Cl", "4j", 0.5, 0, 0.3998]], "relaxed_in": "r²SCAN+rVV10", "starting_structure": "a calculated one from the Alexandria database"}, "values": {"refractive_index_at_long_wavelengths": 1.75, "electronic_permittivity": 3.07, "refractive_index_at_589_nm": 1.79, "refractive_index_at_589_nm_by_polarisation": {"along a": 1.77, "along b": 1.81, "along c": 1.8}, "birefringence_at_long_wavelengths": 0.035, "birefringence_at_589_nm": 0.043, "abbe_number": 26, "onset_of_direct_absorption_at_1_per_μm_eV": 3.63, "onset_above_band_gap_eV": 0.51, "onset_of_direct_absorption_at_10_per_μm_eV": 5.43, "direct_absorption_at_589_nm_per_μm": 0, "efficiency_of_an_ideal_solar_cell_0.5_μm_thick_by_direct_absorption_percent": 0.6}, "ground_state": {"method": "r²SCAN+rVV10", "program": "dft", "energy_above_hull_meV_per_atom": 35, "magnetic_order": "none"}, "notes_on_the_results": {"notes": ["Every transition is moved up by 0.64 eV, which makes the least direct gap 3.59 eV, as in HSE06. The band gap in HSE06 is 3.11 eV, and without phonons nothing is absorbed between the two.", "The transition across r²SCAN+rVV10's least direct gap, at Γ, is weak: its Kane energy 2|p|²/m is 0.89 eV, as a mean over polarisations (0.00 along a, 2.7 along b and 0.00 along c). The first transition at that point whose mean Kane energy is 1 eV or more lies 0.27 eV higher.", "Some polarisation reaches 1 per μm at 3.59 eV, and at 3.86 eV all of them do, a spread of 0.27 eV. By axis, it is first reached at 3.72 eV along a, 3.59 eV along b and 3.86 eV along c.", "Up to 11 eV, the mean ε₂, smoothed by 0.1 eV, has peaks of 3.6 at 8.7 eV and 3.7 at 9.9 eV.", "Sunlight (AM1.5G) offers 1.3 mA/cm² above the band gap of 3.11 eV, of which a film 500 nm thick on a mirror, with no reflection at its front, absorbs 0.3 by direct transitions. With only the radiative loss of a perfect absorber with that gap, a film's efficiency would be 0.6%. With so indirect a gap a real film also absorbs with a phonon's help, as silicon does, and could be far more efficient."]}, "run_times": {"this_property": ["HSE06 single point with band energies (12 atoms, 25 k-points, bands at 5 k-points): 32 s on 16 vCPUs (Intel Xeon).", "r²SCAN+rVV10 single point with independent-particle optics (12 atoms, 64 k-points, 125 bands, k·p interpolation between the k-points): 86 s on 4 vCPUs (Intel Xeon).", "r²SCAN+rVV10 single point with independent-particle optics (12 atoms, 64 k-points, 1 k-point for the optics, 28 empty bands): 70 s on 4 vCPUs (Intel Xeon).", "Together these used 19 vCPU-minutes."]}}